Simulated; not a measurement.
{"formula": "SrNbF6", "space_group": "R-3m", "property": "magnetic ordering temperature, exchange couplings and magnons", "method": {"name": "r²SCAN fit to collinear orders' energies, with a classical Monte Carlo", "program": "The DFT code and UppASD 6.0.2", "known_error": "On insulators in our tests, it came within a quarter of the measured ordering temperature for 8 of 17, and was mostly too high."}, "notes": ["These values belong to the calculated collinear order, which may well not be the real one, and another order would have others.", "The couplings are from the energies of collinear orders, with the relaxed crystal held. 12 runs were made, in cells of up to 32 atoms. The k-meshes have 30 to 75 points.", "The Curie–Weiss temperature is much rougher than an ordering temperature, and can have the wrong sign where couplings compete.", "A coupling's neighbours are the number of such pairs that an atom of its first site has, on average.", "With the same couplings, quantum spins S would have mean-field and Curie–Weiss temperatures (S + 1)/S times as large as these classical ones.", "The remaining notes are on the crystal's structure and ground state.", "r²SCAN can choose the wrong magnetic order, or give one to a crystal that really has none."], "caution": "The crystal's structure or ground state is in some doubt; see the notes after the results.", "values": {"curie_temperature_K": 0.5, "mean_field_temperature_K": 0.69, "curie_weiss_temperature_K": 0.69, "model_keeps_the_order": true, "magnon_bandwidth_meV": 0.55, "spin_wave_stiffness_meV_Å2": 1.8, "exchange_stiffness_pJ_per_m": 0.0, "mean_spins_with_what_they_induce_μB": {"Nb": 1.0}, "chief_couplings": [{"pair": "Nb–Nb", "distance_Å": 6.09, "neighbours": 6, "J_meV": 0.03}, {"pair": "Nb–Nb", "distance_Å": 6.34, "neighbours": 6, "J_meV": 0.01}, {"pair": "Nb–Nb", "distance_Å": 8.79, "neighbours": 6, "J_meV": 0.0}]}, "structure": {"cell": {"a": 6.337, "c": 14.621}, "sites": [["Sr", "3a", 0, 0, 0], ["Nb", "3b", 0, 0, 0.5], ["F", "18h", 0.1524, 0.8476, 0.5728]], "relaxed_in": "r²SCAN", "starting_structure": "a calculated one, made by putting other elements into a structure from the Materials Project or the Crystallography Open Database and relaxing it with the learned potential PET-OMat"}, "ground_state": {"method": "r²SCAN", "program": "dft", "energy_above_hull_meV_per_atom": 62, "magnetic_order": "ferromagnetic", "kind_of_order_is_decided_in_this_method": false}, "notes_on_the_results": {"notes": ["They are fitted to E = −Σ J e·e over pairs of unit vectors, so a positive J favours parallel spins. There are 3 couplings, out to 8.8 Å, which take in those of longer bonds. The fit misses the energies by 0.00 meV per spin, where those energies span 0.13 meV per spin.", "All of one atom's couplings add up to: Nb +0.18 meV.", "In the model this order is stable against every small turn, so no spiral, canting or other order lies lower.", "The magnons are from linear spin-wave theory without anisotropy. Their stiffness is the geometric mean of three principal values that run from 1.3 to 3.2 meV Å².", "The remaining notes are on the crystal's structure and ground state.", "The crystal's relaxation began in space group R-3 with 8 atoms in the primitive cell, and ended within 0.03 Å of the higher symmetry of space group R-3m.", "The magnetic order is undecided, since the lowest states are too close to rank with confidence.", "The gap depends on the order: in r²SCAN and on the same k-points, another state, with opposed spins and no net moment, has a gap that is 0.07 eV wider.", "Without a U, the gap in r²SCAN of a compound with moments on an open d shell can be several times too narrow."]}, "run_times": {"this_property": ["r²SCAN single point, 10 runs (spin-polarised): from 10 s (16 atoms, 60 k-points) to 43 s (32 atoms, 36 k-points) on 16 vCPUs, summing to 3.5 min.", "r²SCAN single point, 2 runs (16 atoms, 64 k-points, spin-polarised): 14 to 16 s each on 4 vCPUs (AMD EPYC).", "UppASD, classical Heisenberg Monte Carlo temperature scan with the model's ground state and spin waves (1 spin and 9 couplings per cell, supercells of some thousands of spins): 17 s on 16 vCPUs (Intel Xeon).", "Together these used 63 vCPU-minutes."]}}